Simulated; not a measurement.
{"material": "amorphous Ca₇₀Mg₂₀La₁₀", "nominal_atomic_percent": {"Ca": 70.0, "La": 10.0, "Mg": 20.0}, "how_its_cells_were_made": "The learned potential PET-MAD-S 1.6 cooled 6 melts of about 100 atoms (starting temperature 1600 to 2000 K) at 18 to 22 K/ps, with its pressure corrected to DFT's, to 45% of their starting temperature, and then to 300 K in a few ps. VASP, in r²SCAN at one k-point, without spin, then relaxed each glass's atoms and volume at 0 K. So fast a quench leaves more disorder than a real glass has, and the composition may really crystallise or unmix.", "cell": "Number 6 of 6. One cell's values scatter about the glass's.", "atoms_in_the_cell": {"Ca": 70, "La": 10, "Mg": 20}, "structure": {"method": "A learned potential's quench, relaxed in r²SCAN by VASP.", "cubic_cell_side_angstrom": 15.701, "positions_angstrom": {"Ca": [[13.98, 15.15, 11.73], [12.33, 11.79, 10.8], [8.31, 3.32, 12.29], [5.01, 5.45, 12.61], [6.96, 9.04, 9.31], [1.59, 1.66, 5.53], [11.5, 15.08, 8.78], [1.35, 1.42, 12.06], [3.87, 7.25, 9.68], [10.08, 14.8, 12.31], [15.09, 4.64, 5.77], [3.81, 10.25, 7.24], [0.48, 3.68, 2.39], [8.57, 12.36, 9.49], [11.33, 14.53, 2.61], [13.1, 1.41, 5.84], [3.69, 8.19, 3.74], [9.84, 7.57, 4.33], [8.68, 10.78, 13.11], [5.03, 10.06, 12.22], [12.89, 15.26, 15.12], [9.45, 1.6, 4.77], [2.5, 13.13, 1.31], [13.0, 6.27, 2.56], [9.93, 1.95, 15.43], [2.11, 13.43, 6.1], [5.4, 8.08, 15.18], [7.27, 0.38, 9.87], [11.79, 5.29, 14.82], [12.56, 2.58, 2.32], [14.95, 9.38, 11.87], [15.29, 15.15, 8.16], [1.09, 13.13, 10.76], [6.95, 8.53, 2.57], [5.82, 6.81, 6.29], [12.05, 2.41, 11.99], [14.96, 2.94, 9.35], [6.05, 14.03, 6.63], [15.33, 10.72, 8.09], [0.59, 10.46, 4.19], [12.31, 10.27, 3.23], [13.53, 7.88, 6.03], [14.01, 8.87, 15.41], [4.71, 12.68, 9.84], [1.98, 11.38, 13.7], [10.3, 3.05, 8.41], [9.79, 13.63, 5.86], [3.33, 0.46, 8.89], [7.62, 10.4, 5.95], [7.87, 5.24, 15.59], [5.73, 2.31, 5.84], [14.66, 5.52, 12.35], [14.69, 12.36, 1.17], [8.18, 7.25, 12.37], [8.62, 14.17, 15.52], [13.67, 13.15, 5.41], [2.88, 4.17, 7.96], [5.82, 11.79, 15.69], [11.23, 10.49, 7.24], [1.86, 9.23, 0.82], [15.37, 15.6, 2.85], [3.9, 14.74, 13.11], [11.18, 5.87, 11.08], [4.09, 15.44, 3.61], [9.95, 8.42, 0.39], [11.5, 11.76, 15.11], [2.17, 1.06, 0.33], [6.76, 4.54, 9.16], [3.26, 5.67, 1.02], [4.9, 11.67, 3.72]], "La": [[6.25, 4.9, 3.06], [0.29, 6.92, 9.23], [9.74, 6.85, 7.91], [14.66, 2.65, 14.68], [5.05, 2.85, 14.99], [8.93, 11.57, 2.57], [2.04, 7.41, 13.21], [1.55, 7.48, 6.49], [7.44, 14.24, 3.12], [7.01, 1.98, 1.99]], "Mg": [[6.85, 13.39, 12.45], [12.87, 5.38, 8.28], [9.73, 4.51, 2.62], [10.08, 9.25, 10.33], [2.98, 4.96, 4.62], [12.83, 8.33, 9.47], [3.77, 2.76, 2.71], [2.23, 9.96, 10.31], [0.49, 7.08, 3.2], [8.4, 4.6, 5.72], [1.95, 4.07, 14.16], [15.56, 5.96, 0.01], [2.08, 4.53, 11.15], [5.33, 15.18, 0.46], [14.37, 12.22, 13.52], [4.78, 2.28, 11.51], [11.53, 4.66, 5.39], [11.62, 8.75, 12.94], [7.03, 0.57, 13.57], [0.47, 14.54, 14.34]]}}, "density": {"method": "The volume that VASP's r²SCAN gave after the learned potential's quench.", "known_error": "Against 31 measured amorphous metals it was 3% high on average, and its root-mean-square error in a change was 9%.", "g_per_cm3": 2.01}, "resistivity": {"method": "Calculated by the Kubo–Greenwood formula, in r²SCAN without spin, by our plane-wave PAW DFT code, at 500 eV on a shifted 3×3×3 mesh. The formula's delta function is broadened to a half-width of 0.1 eV at 1/e of its height. The conductivity is averaged over the axes. The structure is VASP's relaxed one, with no thermal motion, so the temperature enters only by the Fermi function. Spin–orbit coupling, localisation beyond the cell, and a real sample's impurities, voids and surfaces are left out.", "known_error": "It narrowly missed our bar on 93 measured amorphous metals with under 40% of Mn, Fe and Co. It was about 10% low on average, and the root-mean-square error of the logarithm was 26% (32% among films), against 53% for one constant. By a split made afterwards, the 71 that are based on transition metals give 21% against 28%, with 83% of clearly different pairs in the right order, where our bar is 85%. All ten that measure over 300 µΩ cm came out at 0.4 to 0.7 of that. Only one of the 93 held nitrogen, and none was a boride or phosphide of an early transition metal.", "cautions": ["Some of these results are doubtful; see the notes after them."], "at_300_k_microohm_cm": 115.0, "at_other_broadenings_microohm_cm": {"0.05 eV": 120.0, "0.2 eV": 118.0, "0.4 eV": 144.0}, "notes_on_the_results": {"cautions": ["In this cell, the program found no broadening at which the conductivity is level at 300 K.", "Among the checked alloys that were calculated at 100 to 200 µΩ cm, one constant did as well as this method (22%), so a small difference from another such alloy may not be real."]}}, "density_of_states": {"method": "Our sums over the same levels, in r²SCAN without spin, by our plane-wave PAW DFT code, each broadened by exp(−x²/s²) with s = 0.15 eV, and counting both spins.", "known_error": "It wasn't checked against measurements. A measured Sommerfeld coefficient is larger than the bare one, by the electrons' coupling to vibrations and spins.", "at_the_fermi_level_per_ev_and_atom": 1.1}, "run_times": ["r²SCAN ground state and Kubo–Greenwood sums in our DFT code (100 atoms): 888 s on 16 vCPUs (AMD EPYC)."]}